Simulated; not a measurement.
{"formula": "CrO2", "space_group": "P4_2/mnm", "property": "relaxed structure and ground state", "method": {"name": "optB88-vdW", "program": "VASP 6.6.1", "in_general": "The crystal is relaxed with density functional theory in VASP, a plane-wave PAW code, using optB88-vdW, a nonlocal van der Waals functional, with spin. DFT starts from a learned potential's guess (PET-MAD or PET-OMat) where that lies near the starting structure, and from the starting structure too where the guess goes far. A few collinear magnetic orders are tried wherever a moment survives, and the relaxation keeps the starting symmetry unless such an order lowers it. All this is at 0 K, for perfectly ordered crystals, without zero-point energy, spin–orbit coupling or a Hubbard U. VASP gives the energies, forces and stresses, and our own optimiser moves the atoms and the cell, with the stress corrected for the finite cutoff.", "caveats": ["This functional's exchange is a GGA's, which makes a magnetic insulator's gap far too narrow, or closes it. In our test rev-vdW-DF2 gave NiCl₂ 1.0 eV, where HSE06 gave 4.2.", "The ground state's runs didn't search the filling of the open d or f shell, so a state of lower energy, perhaps with a gap, may have been missed."]}, "notes": ["This functional's exchange is a GGA's, which makes a magnetic insulator's gap far too narrow, or closes it. In our test rev-vdW-DF2 gave NiCl₂ 1.0 eV, where HSE06 gave 4.2."], "structure": {"cell": {"a": 4.429, "c": 2.92}, "sites": [["Cr", "2a", 0, 0, 0], ["O", "4f", 0.3031, 0.3031, 0]], "relaxed_in": "optB88-vdW", "starting_structure": "a measured one from the Crystallography Open Database", "before_relaxation": {"space_group": "P4_2/mnm", "cell": {"a": 4.421, "c": 2.917}, "sites": [["Cr", "2a", 0, 0, 0], ["O", "4f", 0.301, 0.301, 0]]}}, "values": {"volume_Å3_per_atom": 9.55, "density_g_per_cm3": 4.87, "formation_energy_eV_per_atom": -2.179, "band_gap_eV": 0.0, "magnetic_order": "ferromagnetic", "net_spin_moment_μB_per_formula_unit": 2.0, "largest_atomic_spin_moment_μB": 1.74}, "measured": ["Measured at an unlisted temperature: a = 4.421 Å and c = 2.917 Å (Baur and Khan, Acta Crystallographica B, 1971; COD 9007540). The relaxed volume is 0.5% larger. In the measured cell, the relaxed fractional coordinates put every atom within 0.02 Å of its measured place."], "notes_on_the_results": {"notes": ["Relaxed CrO₂: space group P4_2/mnm, 6 atoms in the primitive cell, 9.55 Å³ per atom, 4.87 g/cm³", "Neighbours: Cr has 6 O (2 at 1.90 and 4 at 1.91 Å) [CrO₆ octahedron, angles 80 to 100°]. O has 3 Cr (1 at 1.90 and 2 at 1.91 Å). The shortest Cr–Cr distance is 2.92 Å.", "Formation energy: −2.179 eV per atom, from antiferromagnetic bcc Cr (space group Im-3m) and O₂ molecules.", "Magnetism: ferromagnetic, with a net moment of 2.00 μB per formula unit (μ₀M = 0.814 T). The moments within atomic spheres, whose radii are about 0.4 of each atom's shortest bond and so grow with it, are Cr 1.74, O −0.06 μB.", "This is the lowest state found from 16 collinear starts. On the structure relaxed from parallel spins, rougher runs with fewer k-points give the states these energies in meV per Cr, by the share of Cr–Cr pairs that are opposed: parallel, 0; none at 2.92 Å, 1/4 at 3.46 Å and half at 4.43 Å, +29; none at 2.92 Å, half at 3.46 Å and half at 4.43 Å, +52; half at 2.92 Å, 1/4 at 3.46 Å and none at 4.43 Å, +55; all at 2.92 Å, half at 3.46 Å and half at 4.43 Å, +129. With each relaxed and with the full k-points, the best other state lies 28 meV per Cr higher. The best other state turns over less often than the simplest orders do, as with two layers up and two down, or unevenly, as with one spin in four. The lowest of those simplest orders lies at +104 meV per Cr with the full k-points. The list leaves out further states, from +113 up.", "Band gap (optB88-vdW): none, so it is a metal. Its electrons could fill whole bands, but these overlap the next by at least 1.14 eV. The density of states at the Fermi level, averaged over about 0.1 eV, is 0.21 per eV per atom. Its spin polarisation is 100%, in favour of the majority spin. It is a half-metal: the minority spin has a gap of 1.60 eV, with the Fermi level 0.93 eV above the gap's lower edge."]}, "run_times": {"this_calculation": ["VASP, optB88-vdW single point, 21 runs: from 18 s (6 atoms, 216 k-points, light settings) to 7.5 min (12 atoms, 420 k-points, spin-polarised) on 16 vCPUs, summing to 29 min.", "VASP, optB88-vdW single point, 5 runs (24 atoms, spin-polarised): from 1.9 min (72 k-points, light settings) to 7.3 min (200 k-points) on 32 vCPUs, summing to 20 min.", "The learned potential PET-OMat, finite-difference Hessian to precondition DFT's relaxation, 6 runs: from 10 s (12 atoms) to 14 s (24 atoms) on 4 vCPUs (AMD EPYC), summing to 76 s.", "VASP, optB88-vdW relaxation, 4 runs (spin-polarised): from 2.5 min (6 atoms, 320 k-points, 4 steps) to 17 min (12 atoms, 192 k-points, 5 steps) on 16 vCPUs, summing to 40 min.", "VASP, optB88-vdW relaxation, 2 runs (24 atoms, spin-polarised): 12 min (100 k-points, 5 steps) and 12 min (80 k-points, 3 steps) on 32 vCPUs (AMD EPYC).", "VASP, optB88-vdW single point with band energies (6 atoms, 784 k-points, bands at 213 k-points, spin-polarised): 2.2 min on 16 vCPUs (AMD EPYC).", "Together these used 43 vCPU-hours."]}}